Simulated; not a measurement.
{"subject": "SiGe with In on 1.56% of the Ge sites (3.7×10²⁰ cm⁻³)", "series": ["Dopants on 1.56% of the Ge sites of SiGe (3.7×10²⁰ cm⁻³)", "In on Ge in SiGe"], "host": {"name": "SiGe", "space_group": "F-43m", "conventional_vectors_ang": {"a": [5.547, 0.0, 0.0], "b": [0.0, 5.547, 0.0], "c": [0.0, 0.0, 5.547]}, "about": "Its lattice was relaxed beforehand in our DFT code, with r²SCAN. It's an ordered model of an alloy whose real crystals are usually disordered.", "conduction_edge_at": "0.83 of the way from Γ to X", "valence_edge_at": "Γ"}, "cell": {"about": "One neutral dopant in a periodic cell with the undoped lattice, so the dopants form an ordered array, all of them substitutional, with no pairs, clusters or compensating defects. It doesn't show whether so much can be dissolved, or how much of it would be active in a real sample. In particular, one neutral dopant can't form a negative DX centre by taking another's electron.", "formula": "Ge63Si64In", "nearest_dopants_apart_ang": 15.7, "vectors_ang": [[0.0, 11.094, 11.094], [11.094, 0.0, 11.094], [11.094, 11.094, 0.0]]}, "structure": {"method": "r²SCAN in VASP 6.6.1 (our patched build), on a k-mesh of 3×3×3, through Γ, with our own optimiser. PBEsol first relaxed 6 starts with no symmetry in a cell of 64 atoms: the dopant on its site, with its neighbours moved out or in, with a bond broken in either of two ways, and shaken. r²SCAN then relaxed the lowest few there, each with the symmetry that it nearly had, and the best once more with no symmetry and a bond stretched. The lowest, and up to three others that might be lower at this concentration, were then relaxed in this cell. A form with less symmetry is taken only if it's lower by about 0.03 eV. In r²SCAN, a dopant whose valence differs from the replaced atom's began with a moment, and unless one is given lost it, or was lower without it. A hybrid's own relaxation, which wasn't run, might trap a carrier that this leaves free.", "site": "Ge site, beside 4 Si", "point_group": "-43m", "keeps_the_site's_symmetry": true, "dopant's_move_ang": 0.0, "bonds_ang": ["Si 2.514", "Si 2.514", "Si 2.514", "Si 2.514"], "the_replaced_atom's_bonds_ang": ["Si 2.402", "Si 2.402", "Si 2.402", "Si 2.402"], "atoms_near_the_dopant_ang": ["In 0.000 0.000 0.000", "Si 1.451 -1.451 -1.451", "Si -1.451 1.451 -1.451", "Si -1.451 -1.451 1.451", "Si 1.451 1.451 1.451", "Ge 2.793 2.793 0.013", "Ge -2.793 -2.793 0.014", "Ge 2.793 0.014 2.793", "Ge -0.014 -2.793 2.793", "Ge -2.793 0.014 -2.793", "Ge -0.014 2.793 -2.793", "Ge 0.014 2.793 2.793", "Ge -2.793 -0.014 2.793", "Ge -2.793 2.793 -0.014", "Ge 0.014 -2.793 -2.793", "Ge 2.793 -0.014 -2.793", "Ge 2.793 -2.793 -0.014"]}, "lattice_strain": {"method": "r²SCAN in VASP 6.6.1 (our patched build): the doped cell's stress, less the undoped cell's and corrected for the plane waves' cutoff and the forces left on its atoms, over the host's stiffness. This is the strain that would free the cell, to first order, averaged over the dopant's orientations. It includes the free carriers' own effect. The bands below are at the undoped lattice, and the gap's further change is the undoped host's under this strain, in r²SCAN.", "known_error": "Against measured lattices, for 17 dopants in Si, Ge, diamond, GaAs, GaSb and two oxides, the median error in the strain over the dopants' density was 0.25 Å³, or 9%, with every sign right, which passed our check. In those oxides, Nb's in SrTiO₃ was 1% too large, and Sn's in In₂O₃ 37% too small. It has no layered host.", "mean_linear_strain_percent": 0.132, "linear_strain_over_the_dopants'_density_ang3": 3.6, "gap's_further_change_eV": 0.006}, "bands": {"method": "Each method is a self-consistent run in VASP 6.6.1 (our patched build) on the structure above, with a Gaussian smearing of 0.08 eV and no spin–orbit coupling. Our own script unfolds its orbitals by projecting them on the host's Bloch states. A doped cell's band edge is where most of the weight of the host's edge state has gone, so the dopant's own states may lie in the gap beyond it. Where the dopant splits degenerate states, an edge or valley is the mean of those that fold onto one k-point of the cell. Changes are from the same cell with no dopant, and an edge's own shift is against the mean potential at the cores of the host's atoms beyond the dopant's neighbours. A share on an atom is that of the weight within all the atoms' spheres. Carriers count as free where over half of their orbital (or 35%, if that gives a whole number of them) lies on the host's few states nearest the edge, or nearly all on its nearest dozen, and the edge itself holds some. Two filled orbitals that share one such state evenly count as one. The plane waves reach 330 eV, with the PAW files Ge_GW, In_d_GW and Si_GW. The undoped host's Fermi surface for that many carriers comes from fine k-meshes of its primitive cell, in the same method, at 0 K, and gives the rigid bands' values. The unfolded band's shift and slope at 4 pairs of k-points then give the values with the dopant, and those with the same carriers in a uniform background in its place. Those points lie away from the array's Bragg planes, on HSE06's surface for the nearest of 0.5, 1, 2 or 3 carriers in the cell. An ordered array also slows an orbital just by mixing in the host's states that it folds nearby, as a random alloy wouldn't. So the slope is divided by that which the same mixture of up to 14 of the nearest would have in the rigid bands. The Fermi level and the edges keep the array's repulsion between those states, except among nearly level ones, whose mean is taken. The optical mass is ne²/ε₀ωp², with ωp unscreened, so a measured plasma edge lies lower by about √ε∞. It has no enhancement by phonons. None of these functionals has the carriers' dynamical screening, which narrows a real doped crystal's gap, and only the hybrid has part of their exchange. The array folds host states near the valence edge onto each other, and the dopant's self-consistent potential mixes them. The scattering potential is the root-mean-square matrix element between those that first become nearly level, about 0.26 eV from the edge and 0.49 Å⁻¹ apart, times the cell's volume. Where a second band is nearly level at the same wavevector, the mean includes the element with it too, which may be zero by symmetry. In the Born approximation the rate of scattering between them goes as its square. It isn't a mobility, and says nothing of scattering between other states. It's left out where the dopant mixes them strongly with further levels.", "known_error": "The masses missed our check against measured plasma energies: for 10 pairs of host and dopant, HSE06's median error was 32%, and the meta-GGAs' 19 to 34%. In HSE06, Mo in In₂O₃ got no mass, and counts as a miss. P in Ge was within 1%, Sn in In₂O₃ about 10% too light, C in GaAs 45% too heavy, and Nb in SrTiO₃ 65% too light. Two labs' masses for Al in ZnO themselves differ by a factor of 1.8. The rise of the absorption edge, or of the Fermi level over the valence edge, missed our check: for 10 donors in oxides and GaN, HSE06's was always above the measured one, by a median of 0.24 eV, or 82%, and the meta-GGAs' by 0.23 to 0.29 eV. It had the right order in 39 of the 41 pairs of one lab's samples that differ by over 0.05 eV. The gap's narrowing by carriers missed our check: for Si in β-Ga₂O₃ and Zn in GaAs, HSE06 gave only about 12% of that inferred from measurements, and the meta-GGAs about 5%. In our tests on F in ZnO and Al in Si, a cutoff of 620 eV with finer grids moved the meta-GGAs' change of gap, Fermi level and mass by at most 1%. For Al in 54 atoms of Si, a finer k-mesh moved HSE06's by 3%, 1% and under 1%. The array's shape matters. For 147 dopants in two shapes of cell, scaled to one concentration, r²SCAN's change of gap differed by a median of 0.012 eV (28% of it), and for one in ten by over 0.04 eV, or more than its own size. Between two shapes of cell, for 120 donors and acceptors in r²SCAN, the dopant's effect on the Fermi level differed by a median of 0.006 eV (2% of its depth), and for one in ten by over 0.04 eV (9%). Its effect on the mass differed by under 4% of the mass for nine in ten.", "r²SCAN, a meta-GGA": {"k_mesh": "5×5×5, through Γ", "spin": "It was run without spin.", "outcome": "Each dopant gives 1 free hole to the host's valence band, or 3.7×10²⁰ cm⁻³.", "undoped_gap_eV": 0.774, "gap_change_eV": -0.079, "conduction_edge": {"shift_eV": 0.027, "weight_kept_percent": 99, "on_the_dopant_percent": 0.5}, "valence_edge": {"shift_eV": 0.106, "weight_kept_percent": 89, "on_the_dopant_percent": 4.6, "split_between": [{"shift_eV": -0.49, "weight_percent": 10}, {"shift_eV": 0.106, "weight_percent": 89}]}, "next_valleys": [{"band": "conduction", "at": "L", "from_the_edge_when_undoped_eV": 0.421, "change_eV": -0.003}], "free_holes": {"with_the_dopant": {"fermi_level_below_the_valence_edge_eV": 0.184, "fermi_level_below_the_conduction_edge_eV": 0.878, "optical_mass_in_electron_masses": 0.308, "unscreened_plasma_energy_eV": 1.28}, "undoped_in_a_uniform_background": {"gap_change_eV": 0.008, "fermi_level_below_the_valence_edge_eV": 0.19, "optical_mass_in_electron_masses": 0.292, "unscreened_plasma_energy_eV": 1.32}, "undoped_with_rigid_bands": {"fermi_level_below_the_valence_edge_eV": 0.19, "optical_mass_in_electron_masses": 0.292, "unscreened_plasma_energy_eV": 1.32, "states_at_the_fermi_level_per_eV_cm3": 3e+21}, "rigid_bands'_change_with_spin_orbit_coupling": {"fermi_level's_depth_eV": 0.053, "optical_mass_percent": 15}}, "band_at_the_fermi_surface": {"slope_over_the_undoped_band's": 0.95, "at_each_pair_of_k_points": [0.95, 0.95, 0.95, 0.95], "with_only_the_seven_nearest_put_down_to_the_array": 0.95, "with_the_array's_own_slowing": 0.88, "weight_kept_percent": 83, "on_the_dopant_percent": 5.3, "mostly_in_its_shell": "p", "on_the_replaced_atom_when_undoped_percent": 0.9}, "scattering_potential_for_holes_eV_ang3": 76.0}, "TASK, a meta-GGA made for band gaps": {"k_mesh": "5×5×5, through Γ", "spin": "It was run without spin.", "outcome": "Each dopant gives 1 free hole to the host's valence band, or 3.7×10²⁰ cm⁻³.", "undoped_gap_eV": 1.105, "gap_change_eV": -0.089, "conduction_edge": {"shift_eV": 0.028, "weight_kept_percent": 99, "on_the_dopant_percent": 0.4}, "valence_edge": {"shift_eV": 0.117, "weight_kept_percent": 89, "on_the_dopant_percent": 4.5, "split_between": [{"shift_eV": -0.553, "weight_percent": 10}, {"shift_eV": 0.117, "weight_percent": 89}]}, "next_valleys": [{"band": "conduction", "at": "L", "from_the_edge_when_undoped_eV": 0.541, "change_eV": -0.005}], "free_holes": {"with_the_dopant": {"fermi_level_below_the_valence_edge_eV": 0.204, "fermi_level_below_the_conduction_edge_eV": 1.22, "optical_mass_in_electron_masses": 0.283, "unscreened_plasma_energy_eV": 1.34}, "undoped_in_a_uniform_background": {"gap_change_eV": 0.009, "fermi_level_below_the_valence_edge_eV": 0.213, "optical_mass_in_electron_masses": 0.267, "unscreened_plasma_energy_eV": 1.37}, "undoped_with_rigid_bands": {"fermi_level_below_the_valence_edge_eV": 0.213, "optical_mass_in_electron_masses": 0.267, "unscreened_plasma_energy_eV": 1.38, "states_at_the_fermi_level_per_eV_cm3": 2.7e+21}}, "band_at_the_fermi_surface": {"slope_over_the_undoped_band's": 0.94, "at_each_pair_of_k_points": [0.95, 0.94, 0.94, 0.94], "with_only_the_seven_nearest_put_down_to_the_array": 0.94, "with_the_array's_own_slowing": 0.88, "weight_kept_percent": 84, "on_the_dopant_percent": 5.4, "mostly_in_its_shell": "p", "on_the_replaced_atom_when_undoped_percent": 1.0}, "scattering_potential_for_holes_eV_ang3": 76.0}, "LAK, a meta-GGA made for gaps and bonding": {"k_mesh": "5×5×5, through Γ", "spin": "It was run without spin.", "outcome": "Each dopant gives 1 free hole to the host's valence band, or 3.7×10²⁰ cm⁻³.", "undoped_gap_eV": 1.111, "gap_change_eV": -0.088, "conduction_edge": {"shift_eV": 0.027, "weight_kept_percent": 99, "on_the_dopant_percent": 0.5}, "valence_edge": {"shift_eV": 0.116, "weight_kept_percent": 87, "on_the_dopant_percent": 5.1, "split_between": [{"shift_eV": -0.462, "weight_percent": 12}, {"shift_eV": 0.116, "weight_percent": 87}]}, "next_valleys": [{"band": "conduction", "at": "L", "from_the_edge_when_undoped_eV": 0.451, "change_eV": -0.004}], "free_holes": {"with_the_dopant": {"fermi_level_below_the_valence_edge_eV": 0.176, "fermi_level_below_the_conduction_edge_eV": 1.199, "optical_mass_in_electron_masses": 0.33, "unscreened_plasma_energy_eV": 1.24}, "undoped_in_a_uniform_background": {"gap_change_eV": 0.007, "fermi_level_below_the_valence_edge_eV": 0.187, "optical_mass_in_electron_masses": 0.307, "unscreened_plasma_energy_eV": 1.28}, "undoped_with_rigid_bands": {"fermi_level_below_the_valence_edge_eV": 0.187, "optical_mass_in_electron_masses": 0.307, "unscreened_plasma_energy_eV": 1.28, "states_at_the_fermi_level_per_eV_cm3": 3.1e+21}}, "band_at_the_fermi_surface": {"slope_over_the_undoped_band's": 0.93, "at_each_pair_of_k_points": [0.93, 0.93, 0.93, 0.93], "with_only_the_seven_nearest_put_down_to_the_array": 0.93, "with_the_array's_own_slowing": 0.85, "weight_kept_percent": 80, "on_the_dopant_percent": 6.1, "mostly_in_its_shell": "p", "on_the_replaced_atom_when_undoped_percent": 0.9}}, "no_result": {"HSE06": "It wasn't run in this cell."}, "agreement": "The methods agree on the number of free carriers. At the undoped lattice the gap narrows in r²SCAN, TASK and LAK. Against the rigid bands', the optical mass changes by no more than 8% in r²SCAN, TASK and LAK."}, "run_times": ["PBEsol relaxation of a doped cell in VASP, 6 runs (64 atoms): 212 to 395 s each on 8 vCPUs (AMD EPYC).", "r²SCAN relaxation of a doped cell in VASP (64 atoms): 599 s on 16 vCPUs (AMD EPYC).", "r²SCAN relaxation of a doped cell in VASP, 2 runs (64 to 128 atoms): 867 to 1,034 s each on 32 vCPUs (AMD EPYC, Intel Xeon).", "r²SCAN bands of the doped cell in VASP (128 atoms): 2,142 s on 32 vCPUs (AMD EPYC).", "r²SCAN stress of the doped cell in VASP (128 atoms): 2,609 s on 32 vCPUs (AMD EPYC).", "r²SCAN stress of the undoped cell in VASP (128 atoms): 1,662 s on 32 vCPUs (AMD EPYC).", "r²SCAN bands of the undoped cell in VASP (128 atoms): 986 s on 32 vCPUs (AMD EPYC).", "r²SCAN bands of the undoped cell with carriers in a uniform background in VASP (128 atoms): 1,625 s on 32 vCPUs (AMD EPYC).", "TASK bands of the doped cell in VASP (128 atoms): 1,726 s on 32 vCPUs (AMD EPYC).", "TASK bands of the undoped cell in VASP (128 atoms): 1,532 s on 32 vCPUs (AMD EPYC).", "TASK bands of the undoped cell with carriers in a uniform background in VASP (128 atoms): 2,264 s on 32 vCPUs (AMD EPYC).", "LAK bands of the doped cell in VASP (128 atoms): 1,532 s on 32 vCPUs (AMD EPYC).", "LAK bands of the undoped cell in VASP (128 atoms): 1,574 s on 32 vCPUs (AMD EPYC).", "LAK bands of the undoped cell with carriers in a uniform background in VASP (128 atoms): 1,281 s on 32 vCPUs (AMD EPYC)."]}